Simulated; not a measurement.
{"formula": "Ca2CuO2Cl2", "space_group": "I4/mmm", "property": "dielectric response", "method": {"name": "r²SCAN finite displacements for the vibrations and the Born charges, by forces and Berry phases, and HSE06 perturbation theory for the electronic permittivity, at 0 K, in its magnetic order and averaged over that order's domains", "program": "dft", "known_error": "In our tests of this method on magnetic insulators in which HSE06 gave a value, most of them with a U, the electronic permittivity was typically 5% from the measured one (12 crystals, whose mean errors reached 10%), and the static one typically 7% (15, many measured at room temperature, whose mean errors reached 21%)."}, "notes": ["Perturbation theory here doesn't take r²SCAN with spin, so the electronic permittivity is HSE06's, on the same structure.", "The indices and the reflectance, at normal incidence, hold well below the gap and above the vibrations, and the polarisability is by Clausius and Mossotti's relation. A single permittivity is a mean over directions, and the single index and the reflectance follow from the mean electronic permittivity. The principal indices are listed lowest first, and the birefringence is their spread.", "Tensors have x along a and y in the plane of a and b, and a Born tensor is that of the atom at its site's listed position, with a row for each direction of the field.", "The listed frequencies are harmonic, at Γ and transverse, with each degenerate set given once. Stability away from Γ wasn't calculated.", "The remaining notes are on the crystal's structure and ground state.", "r²SCAN can choose the wrong magnetic order, or give one to a crystal that really has none."], "caution": "Some of these results are doubtful; see the notes after them.", "structure": {"cell": {"a": 3.843, "c": 15.279}, "sites": [["Ca", "4e", 0, 0, 0.3978], ["Cu", "2a", 0, 0, 0], ["O", "4c", 0, 0.5, 0], ["Cl", "4e", 0, 0, 0.1804]], "relaxed_in": "r²SCAN", "starting_structure": "a measured one from the Crystallography Open Database"}, "values": {"static_permittivity": 12.0, "electronic_permittivity": 3.74, "ionic_permittivity": 8.22, "refractive_index": 1.93, "principal_refractive_indices": [1.854, 1.971, 1.971], "birefringence": 0.117, "reflectance_below_the_gap": 0.101, "electronic_polarisability_Å3_per_formula_unit": 12.9, "static_permittivity_tensor": [[12.1, 0, 0], [0, 12.1, 0], [0, 0, 11.7]], "electronic_permittivity_tensor": [[3.89, 0, 0], [0, 3.89, 0], [0, 0, 3.44]], "born_charges_e": [{"site": "Ca", "mean": 2.47, "tensor": [[2.5, 0, 0], [0, 2.5, 0], [0, 0, 2.42]]}, {"site": "Cu", "mean": 1.87, "tensor": [[2.27, 0, 0], [0, 2.27, 0], [0, 0, 1.08]]}, {"site": "O", "mean": -2.11, "tensor": [[-1.87, 0, 0], [0, -2.92, 0], [0, 0, -1.54]]}, {"site": "Cl", "mean": -1.3, "tensor": [[-1.24, 0, 0], [0, -1.24, 0], [0, 0, -1.43]]}], "infrared_active_frequencies_cm-1": [114, 150, 159, 188, 334, 362, 630], "permittivity_that_each_adds": [1.21, 1.96, 0.41, 3.12, 0.76, 0.39, 0.37], "other_optical_frequencies_cm-1": [121, 169, 190, 221, 300], "highest_polar_longitudinal_frequency_cm-1": 684}, "measured": ["Measured: highest zone-centre phonon 612.4 cm⁻¹ (powder, infrared absorption)."], "ground_state": {"method": "r²SCAN", "program": "dft", "energy_above_hull_meV_per_atom": 0, "magnetic_order": "antiferromagnetic"}, "notes_on_the_results": {"notes": ["Of the 8.22 that the ions add to the mean permittivity, 3.12 comes from the vibration at 188 cm⁻¹ (kinetic energy 64% Ca and 24% Cu), 1.96 from that at 150 cm⁻¹ (60% Ca and 31% Cl) and 1.21 from that at 114 cm⁻¹ (68% Cl and 20% Cu). The polar vibrations' mean frequency, weighted by what each adds and taken over inverse squares, is 167 cm⁻¹.", "The lowest optical vibration's kinetic energy is 68% Cl and 20% Cu, and the highest one's 87% O and 13% Cu.", "Where the gap without exact exchange is narrow or closed, as it is here, HSE06's electronic permittivity can be far off.", "Whether it has a gap depends on its magnetic state, since it is a metal in at least one other that was tried.", "The structure's symmetry forbids piezoelectricity.", "For comparison, the crystal was relaxed again and calculated wholly in PBEsol, with a U of 7 eV on Cu. Its volume there is 2.8% smaller. Its gap on the k-mesh is then 1.16 eV. That gives a mean electronic permittivity of 5.01 and a static one of 14.5, with the lowest vibration at 108 cm⁻¹. That relaxation, and any run in PBEsol with phonons or Berry phases, count in this record's times, but not in its values.", "The remaining notes are on the crystal's structure and ground state.", "Without a U, the gap in r²SCAN of a compound with moments on an open d shell can be several times too narrow."]}, "run_times": {"this_property": ["r²SCAN finite-difference Γ-point phonons with their ground state (14 atoms, 120 k-points, spin-polarised): 2.2 min on 16 vCPUs (AMD EPYC).", "r²SCAN single point with Berry-phase polarisation, 11 runs (14 atoms, 7×7×7 k-mesh, spin-polarised): 14 to 53 s each on 16 vCPUs (AMD EPYC), summing to 5.6 min.", "HSE06 single point (14 atoms, 36 k-points, spin-polarised): 23 s on 16 vCPUs (AMD EPYC).", "HSE06 DFPT permittivity and Born charges with their ground state (14 atoms, 36 k-points, further k-points of its own for the field's response, spin-polarised): 2.8 min on 32 vCPUs (AMD EPYC).", "PBEsol+U single point, 5 runs (14 atoms, spin-polarised): from 9 s (24 k-points, light settings) to 27 s (200 k-points) on 4 vCPUs (AMD EPYC), summing to 67 s.", "PBEsol+U search for the lowest filling of the orbitals, 2 runs (14 atoms, 15 k-points, spin-polarised, light settings): 5 to 7 s each on 4 vCPUs (AMD EPYC).", "PBEsol+U relaxation (14 atoms, 36 k-points, spin-polarised, 7 steps): 26 s on 4 vCPUs (AMD EPYC).", "PBEsol+U single point with band energies, 2 runs (14 atoms, 200 k-points, spin-polarised): 12 s (bands at 51 k-points) and 14 s (bands at 68 k-points) on 16 vCPUs (AMD EPYC).", "PBEsol+U single point with band energies (14 atoms, 200 k-points, bands at 10 k-points, spin-polarised): 27 s on 4 vCPUs (AMD EPYC).", "PBEsol+U DFPT Γ-point phonons, permittivity and Born charges with their ground state (14 atoms, 75 k-points, 6×6×6 k-mesh for the density and further k-points of its own for the field's response, spin-polarised): 86 s on 16 vCPUs (AMD EPYC).", "Together these used 4.3 vCPU-hours."]}}